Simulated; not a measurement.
{"formula": "TlSrNpBr6", "space_group": "P-31c", "property": "Mössbauer parameters", "of": {"nucleus": "237Np"}, "method": {"name": "r²SCAN", "program": "dft", "known_error": "In our tests its isomer shifts missed 6 measured ones by 6 mm/s on average, of a range of 92."}, "notes": ["The parameters are for atoms at rest. They are calculated with harder PAW data than usual. Velocities are for the γ ray of 59.54 keV. They are calculated without the U, on the structure and in the magnetic order that r²SCAN+U gave. The coupling is eQVzz, for the ground level's tabulated quadrupole moment Q of +3886 mb (Stone, IAEA, INDC(NDS)-0833, 2021).", "The isomer shift is against NpAl₂, from the density at the nucleus by a straight line that is fitted to the measured shifts of 6 sites. So few sites, of which only one is in a metal, make the known error itself unsure. The one of Np(VI) was missed by 16 mm/s when it was left out of the fit. We haven't compared this nucleus's calculated couplings with measured ones.", "Spin–orbit coupling is left out, which can move the gradients at and beside Tl and Np. In our tests it moved some heavy elements' by next to nothing, and Bi's in Bi₂Se₃ by over half.", "The gradients are those of the magnetic state, whose order, uneven filling of the orbitals or slight distortion can give a site a gradient or an asymmetry that the structure's symmetry forbids.", "The remaining notes are on the crystal's structure and ground state.", "The ground state's moments on neptunium are the spins alone, without the orbital moments that spin–orbit coupling brings. The real moments on neptunium, and their order, may be quite different, or they may vanish.", "With spin–orbit coupling a gap in r²SCAN+U is usually too narrow, so it needn't be nearer the real one than the gap without.", "r²SCAN+U can choose the wrong magnetic order, or give one to a crystal that really has none."], "caution": "The crystal's structure or ground state is in some doubt; see the notes after the results.", "values": {"sites": {"Np": {"isomer_shift_mm_per_s": 29, "quadrupole_coupling_mm_per_s": null}}}, "structure": {"cell": {"a": 7.811, "c": 13.683}, "sites": [["Tl", "2b", 0, 0, 0], ["Sr", "2c", "1/3", "2/3", 0.25], ["Np", "2d", "2/3", "1/3", 0.25], ["Br", "12i", 0.0129, 0.3682, 0.6309]], "relaxed_in": "r²SCAN+U (U = 1 eV on Np)", "starting_structure": "a calculated one from the Alexandria database"}, "ground_state": {"method": "r²SCAN+U", "program": "dft", "energy_above_hull_meV_per_atom": 46, "magnetic_order": "ferromagnetic", "kind_of_order_is_decided_in_this_method": false}, "notes_on_the_results": {"notes": ["At Np the calculation gives a quadrupole coupling eQVzz of +15.70 mm/s, from Vzz = +8.03 along c and η = 0, with Vzz in 10²¹ V/m².", "No quadrupole coupling is given as a value, since the f shell may be partly filled, and this calculation can't be relied on for which of its orbitals are filled.", "No hyperfine field is given, since at Np it usually comes mostly from the 5f electrons' orbital moment, which needs spin–orbit coupling.", "The remaining notes are on the crystal's structure and ground state.", "The magnetic order is undecided, since the lowest states are too close to rank with confidence. The spins lie 7.8 Å or more apart and hardly couple, so they would be paramagnetic at all but the lowest temperatures.", "The electrons with a U may settle in several states, and this is the lowest that a search found in this cell."]}, "run_times": {"this_property": ["r²SCAN single point (18 atoms, 18 k-points, spin-polarised): 1.9 min on 4 vCPUs (Intel Xeon).", "r²SCAN single point (18 atoms, 75 k-points, spin-polarised): 35 s on 16 vCPUs (Intel Xeon).", "r²SCAN single point with electric field gradients (18 atoms, 75 k-points, spin-polarised, 800 eV cutoff): 79 s on 16 vCPUs (Intel Xeon).", "Together these used 38 vCPU-minutes."]}}